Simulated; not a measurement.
{"formula": "ScHf5Zr3", "space_group": "P6_3/mcm", "property": "relaxed structure and formation energy", "method": {"name": "r²SCAN", "program": "dft", "known_error": "On alloys and other crystals with few anions or none in our tests, it missed measured formation enthalpies by 0.05 eV per atom and volumes by 1.5% on average. Its competing phases and elements may have used any of our builds. Put on one zero, their energies agreed within 0.13 meV per atom in nine of ten, but about one magnetic run in fifty ended in another state."}, "notes": ["A learned potential took the relaxation's first steps, and DFT finished it. No distortion of lower symmetry was looked for, except any that an order of spins or orbitals brings, so the crystal may be unstable against one.", "The values with spin–orbit coupling rest on a further run, with no atom moved. All the others leave it out.", "The hull is built from a list of measured and predicted phases of these elements, in the same method. Most of those were relaxed by a learned potential and then loosely by DFT, which in a few left the potential's cell as it was.", "In our tests the cohesive energies of 22 transition metals missed by 0.4 eV per atom on average, and a compound carries its elements' errors in proportion.", "The states at the Fermi level are averaged over about 0.1 eV.", "A label such as Hf1 counts that element's sites, in the structure's order.", "The formation energy is relative to hcp Sc (ferromagnetic in r²SCAN, unlike the real metal; the moments lower that metal by about 40 meV per Sc atom), hcp Hf and ω-Zr (lower in r²SCAN than its usual form).", "Our list of phases has no other structure of this formula, so none was compared."], "structure": {"cell": {"a": 8.641, "c": 6.239}, "sites": [["Sc", "2b", 0, 0, 0], ["Hf", "4d", "1/3", "2/3", 0], ["Hf", "6g", 0.3373, 0, 0.25], ["Zr", "6g", 0.664, 0, 0.25]], "relaxed_in": "r²SCAN", "before_relaxation": {"source": "a calculated one from the Alexandria database", "space_group": "P6_3/mcm", "cell": {"a": 8.66, "c": 6.237}, "sites": [["Sc", "2b", 0, 0, 0], ["Hf", "4d", "1/3", "2/3", 0], ["Hf", "6g", 0.3364, 0, 0.25], ["Zr", "6g", 0.6639, 0, 0.25]]}}, "values": {"formation_energy_eV_per_atom": -0.001, "energy_above_hull_meV_per_atom": 17, "cohesive_energy_eV_per_atom": 5.88, "band_gap_eV": 0.0, "states_at_fermi_level_per_eV_per_atom": 0.55, "unenhanced_sommerfeld_coefficient_mJ_per_K2_per_mol_of_atoms": 1.29, "density_g_per_cm3": 9.97, "volume_Å3_per_atom": 22.42, "magnetic_order": "none", "formation_energy_with_spin_orbit_eV_per_atom": -0.001, "band_gap_with_spin_orbit_eV": 0.0, "states_at_fermi_level_with_spin_orbit_per_eV_per_atom": 0.56, "dimensions_of_bonding": 3, "is_polar": false, "nearest_neighbours_Å": {"Hf–Zr": 2.82, "Hf–Hf": 3.12, "Sc–Sc": 3.12}, "neighbours": {"Sc": "2 Sc at 3.12 Å, 6 Zr at 3.30 Å and 6 Hf at 3.31 Å", "Hf1": "8 Hf (2 at 3.12 and 6 at 3.26 Å) and 6 Zr at 3.27 Å", "Hf2": "5 Zr (1 at 2.82, 2 at 2.91 and 2 at 3.12 Å), 4 Hf at 3.26 Å and 2 Sc at 3.31 Å", "Zr": "9 Hf at 2.82 to 3.27 Å and 2 Sc at 3.30 Å"}, "lowest_mixture_of_other_formulas": [{"formula": "HfZr2", "space_group": "P6/mmm", "share_of_atoms": 0.5, "formation_energy_eV_per_atom": -0.03, "structure_is_from": "OQMD"}, {"formula": "ScHf5", "space_group": "P-62m", "share_of_atoms": 0.467, "formation_energy_eV_per_atom": -0.006, "structure_is_from": "the Materials Project"}, {"formula": "Sc", "share_of_atoms": 0.033}], "energy_above_that_mixture_meV_per_atom": 17}, "notes_on_the_results": {"notes": ["No lower state came from starting with parallel or opposed spins."]}, "run_times": {"relaxation_and_ground_state": ["The learned potential PET-MAD, first guess at the structure, which DFT may not use (18 atoms): 13 s on 4 vCPUs (Intel Xeon).", "r²SCAN single point, 6 runs (18 atoms): from 25 s (96 k-points, light settings) to 84 s (96 k-points, spin-polarised, light settings) on 4 vCPUs (Intel Xeon), summing to 5.3 min.", "r²SCAN single point, 5 runs: from 27 s (18 atoms, 96 k-points, spin-polarised, light settings) to 56 s (36 atoms, 48 k-points, spin-polarised, light settings) on 16 vCPUs, summing to 2.9 min.", "r²SCAN relaxation (18 atoms, 150 k-points, 5 steps): 24 s on 16 vCPUs (Intel Xeon).", "r²SCAN single point with band energies (18 atoms, 175 k-points, bands at 78 k-points): 25 s on 16 vCPUs (Intel Xeon).", "r²SCAN single point with density of states (18 atoms, 80 k-points, 640-point k-mesh for the density of states): 18 s on 16 vCPUs (Intel Xeon).", "r²SCAN+SOC single point with density of states (18 atoms, 80 k-points, 640-point k-mesh for the density of states): 66 s on 16 vCPUs (Intel Xeon).", "Together these used 1.7 vCPU-hours."]}}